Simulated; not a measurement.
{"fragment": "CHCC", "formula": "C3H", "face": "CoAl(110)", "about": "Part of a network of reactions for the thermal atomic layer deposition of CoAl on itself. The slab was cut from the crystal at rev-vdW-DF2's lattice (a = 2.839 Å), and is 6.2 Å thick, with its lowest 50% of atoms held and Al and Co outermost. It's the face that NiAl and RhAl have lowest in rev-vdW-DF2, and its surface energy is 5% above that of CoAl's own lowest, (210), at the middle of the film's range of chemical potentials. In rev-vdW-DF2's tests of this slab with Cl, CO and an adatom, a finer k-mesh than the energies' moved an energy of adsorption by up to 0.02 eV (0.8%), a wider cell (where the site was the same) by 0.006 eV (0.3%), and more held layers by 0.04 eV (1.9%), where the percentages are of those energies' mean size. The clean slab has no moment in rev-vdW-DF2, but r²SCAN+rVV10 has a magnetic state that is 41 meV an atom lower, which isn't used.", "method": "Plane-wave PAW DFT. rev-vdW-DF2 made the structures and vibrations, from starts that learned potentials proposed, and r²SCAN+rVV10, optB88-vdW and RPBE are single points on those structures. optB88-vdW is close kin to rev-vdW-DF2, so their agreement shows little, and RPBE has no dispersion, so it binds large fragments too weakly. A star marks what is adsorbed. Each fragment is alone in its cell on a clean face, where a film that grows is crowded and rough. Energies are electronic, with no zero-point energy unless they say so. The slab is Al32Co32, with its lowest 32 atoms held, in a cell of 0.91 nm² by 22.5 Å, with a dipole correction. Its k-mesh is 2×2 shifted for structures and 3×3 shifted for energies, which are extrapolated from a Gaussian smearing of 0.2 eV. Each energy had a search for lower electronic states. rev-vdW-DF2's also tested for a magnet, and the other methods have spin only where it found one. Free molecules and solids were relaxed in rev-vdW-DF2 too, in cells and meshes of their own, and each method has one cutoff for them and the slab. Atoms count as bonded within 1.22 times the sum of their covalent radii plus 0.1 Å, and hollows of different stacking aren't told apart. Wavenumbers are with the slab held still, so by the reduced mass the stretch of a bond to one of its atoms is too low, by up to about half where that atom is much the lighter.", "search": "The learned potential PET-MAD relaxed 112 starts, which were made by docking it at random sites. It then tried 64 changes to the lowest. Another learned potential relaxed 144 more starts. DFT relaxed 4 of the proposed structures.", "known_errors": ["Against 9 binding energies of H, O and small molecules on Ru, Rh and Ir, derived from measurements, the mean absolute error was 0.33 eV (29% of the mean size) in rev-vdW-DF2, 0.49 (43%) in r²SCAN+rVV10, 0.33 (29%) in optB88-vdW and 0.29 (25%) in RPBE. In rev-vdW-DF2, all of them were too strong. RPBE's error is mostly that of NH₃ and two alkanes, which it binds too weakly or not at all. In rev-vdW-DF2, 7 differences between them of over 0.2 eV (0.61 on average) were 25% off, and 100% had the right sign. So rev-vdW-DF2 missed our pass mark (0.2 eV and 25%, with differences under 50% off and 85% right in sign). Trends between faces are barely tested. No measured case had a halogen, a precursor or a large ligand, or was on Mo or a compound.", "A random 75 early fragments were searched again, about three times as hard and from another seed. In rev-vdW-DF2 that found a state over 0.1 eV lower (3% of a mean formation energy) in 6 of them, by at most 0.8 eV. The larger ones among them had had about 50 to 65 starts on PET-MAD, where later ones have 112."], "formation_energy_eV": {"reaction": "3 CH4(g) → CHCC* + 5.5 H2(g)", "rev-vdW-DF2": 4.39, "r²SCAN+rVV10": 4.7, "optB88-vdW": 4.43, "RPBE": 5.42, "range": "1.03 eV, 22% of their mean size (0.31 eV without RPBE)", "signs": "agree"}, "in_rev-vdW-DF2": {"bonded": "C to 1 Al and 2 Co (×2); C to 1 Al and 1 Co", "bonds_to_the_slab_Å": {"C1–Co(s)": [1.85, 2.12], "C1–Al(s)": [2.12], "C2–Co(s)": [1.98], "C2–Al(s)": [2.55], "C3–Al(s)": [2.06], "C3–Co(s)": [2.12, 2.35]}, "own_bonds_Å": {"C1–C2": 1.31, "C2–C3": 1.38, "C3–H4": 1.1}, "bader_charge_e": -1.67, "bader_charges_e": {"C1": -0.69, "C2": -0.41, "C3": -0.65, "H4": 0.07}, "work_function_eV": {"clean": 5.0, "with_it": 4.83}, "d_band_centre_of_the_bonded_atoms_when_clean_eV": -0.72, "largest_move_of_a_slab_atom_Å": 0.27, "wavenumbers_cm-1": "199 266 294 335 424 466 509 712 1009 1075 1645 2971", "poses_and_their_eV_above_it_on_the_structures_mesh": [["C to 1 Al and 2 Co (×2); C to 1 Al and 1 Co", 0.0], ["C to 1 Al and 2 Co; C to 2 Al and 1 Co (×2)", 0.06], ["C to 2 Al and 1 Co; C to 1 Al and 1 Co; C to 2 Co", 0.09]], "structure_Å": "C1 0.00 0.00 1.18; C2 -0.87 -0.89 1.62; C3 -1.70 -1.97 1.44; H4 -1.68 -2.79 2.17; Al(s) -1.44 0.98 -0.03; Co(s) -0.37 -1.59 -0.16; Co(s) 1.08 0.80 -0.09; Al(s) -3.11 -1.35 0.08; Co(s) -2.10 -3.66 -0.14"}, "run_times": ["a search for a fragment's poses with the learned potential PET-MAD (68 atoms): 375 s on 16 vCPUs (AMD EPYC).", "relaxations with a learned potential, and not DFT (68 atoms): 14 s on one shared H100.", "rev-vdW-DF2 relaxation of a slab, 5 runs (64 to 68 atoms): 17 to 87 s each on 16 vCPUs (AMD EPYC).", "rev-vdW-DF2 single point on a slab, with a search for lower electronic states, 4 runs (64 to 68 atoms): 11 to 560 s each on 16 vCPUs (AMD EPYC).", "r²SCAN+rVV10 single point on a slab, with a search for lower electronic states, 2 runs (64 to 68 atoms): 62 to 79 s each on 16 vCPUs (AMD EPYC).", "optB88-vdW single point on a slab, with a search for lower electronic states, 2 runs (64 to 68 atoms): 23 to 37 s each on 16 vCPUs (AMD EPYC).", "RPBE single point on a slab, with a search for lower electronic states, 2 runs (64 to 68 atoms): 15 to 36 s each on 16 vCPUs (AMD EPYC).", "rev-vdW-DF2 force constants of an adsorbate by finite differences in the DFT code (68 atoms): 327 s on 16 vCPUs (AMD EPYC)."]}